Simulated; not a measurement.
{"formula": "MnPF", "space_group": "P-1", "property": "phonon spectrum", "method": {"name": "harmonic phonons by finite displacements in r²SCAN", "program": "The DFT code for the forces and phonopy 4.13 for the interpolation, with our own scripts for the force constants and sums", "known_error": "In our tests of r²SCAN on magnetic insulators, mostly with a U, the highest optical frequency at Γ, without any longitudinal shift, was typically 1% from the measured one and at worst 35% (17 crystals), and the entropy, which lacks the spins' part, up to 22% too low (4)."}, "notes": ["The force constants are from frozen waves at 8 distinct wavevectors, on a superlattice that is at least 7 Å across. The softest waves were calculated again with more k-points.", "On a superlattice under 10 Å across the displacements may be off by 5% or more, since it has few of the long waves on which they rest.", "The sums over the modes are given whether or not the crystal survives to each temperature, and leave out anharmonicity, thermal expansion and the spins' part.", "An instability between the calculated wavevectors could be missed, as could a weak one to a uniform strain.", "The Debye temperature is that of a Debye spectrum with the same mean frequency, and can lie far from the usual one, which rests on the sound waves.", "The dispersion's lines are in the reciprocal axes of the conventional cell, and run from Γ up to the wave that doubles the primitive cell. A point with * is interpolated, which is least sure for the lowest branches, and can make a real mode imaginary. On a superlattice under 10 Å across, a low mode with * can be off by half or more, as one was in our test of HfVGe. Without the LO–TO splitting, its longitudinal modes may be too low at ζ = 0, and any interpolated point is less sure.", "Wavevectors q are in the reciprocal axes of the conventional cell.", "The remaining notes are on the crystal's structure and ground state.", "r²SCAN can choose the wrong magnetic order, or give one to a crystal that really has none."], "caution": "Some of these results are doubtful; see the notes after them.", "values": {"has_imaginary_modes": false, "highest_frequency_cm-1": 439, "optical_frequencies_at_gamma_cm-1": [117, 142, 176, 176, 199, 225, 241, 262, 277, 292, 310, 310, 340, 372, 422], "frequencies_at_zone_boundary_cm-1": {"q = (0, 1/2, 1/2)": [43, 71, 90, 139, 152, 160, 185, 200, 234, 242, 270, 272, 296, 303, 313, 317, 372, 425], "q = (0, 0, 1/2)": [46, 80, 96, 96, 133, 136, 177, 211, 214, 241, 250, 289, 309, 315, 336, 366, 382, 422], "q = (1/2, 0, 1/2)": [79, 110, 111, 118, 153, 174, 189, 225, 230, 234, 239, 254, 299, 309, 314, 372, 375, 436], "q = (1/2, 1/2, 0)": [79, 101, 125, 149, 173, 180, 204, 217, 221, 235, 238, 243, 296, 302, 303, 365, 373, 439], "q = (0, 1/2, 0)": [87, 88, 93, 110, 146, 154, 193, 202, 228, 240, 251, 275, 306, 314, 314, 330, 367, 423], "q = (1/2, 1/2, 1/2)": [93, 121, 126, 129, 145, 150, 200, 219, 221, 244, 251, 270, 298, 299, 300, 360, 374, 439], "q = (1/2, 0, 0)": [95, 96, 122, 128, 163, 168, 179, 184, 217, 240, 258, 273, 292, 312, 318, 361, 383, 437]}, "dispersion_cm-1": {"(ζ, 0, 0)": {"ζ = 0": [0, 0, 0, 117, 142, 176, 176, 199, 225, 241, 262, 277, 292, 310, 310, 340, 372, 422], "ζ = 1/8*": [23, 32, 59, 116, 149, 174, 177, 196, 227, 243, 256, 267, 296, 310, 322, 340, 373, 424], "ζ = 1/4*": [54, 64, 104, 115, 158, 166, 182, 190, 231, 241, 250, 262, 300, 307, 333, 342, 378, 429], "ζ = 3/8*": [82, 93, 104, 135, 159, 165, 176, 194, 225, 234, 255, 270, 298, 306, 324, 355, 381, 435], "ζ = 1/2": [95, 96, 122, 128, 163, 168, 179, 184, 217, 240, 258, 273, 292, 312, 318, 361, 383, 437]}, "(0, ζ, 0)": {"ζ = 0": [0, 0, 0, 117, 142, 176, 176, 199, 225, 241, 262, 277, 292, 310, 310, 340, 372, 422], "ζ = 1/8*": [25, 26, 45, 119, 140, 172, 178, 200, 228, 242, 259, 271, 300, 307, 314, 340, 371, 422], "ζ = 1/4*": [49, 52, 82, 123, 134, 167, 182, 201, 234, 240, 250, 270, 302, 312, 315, 337, 369, 422], "ζ = 3/8*": [71, 76, 97, 121, 134, 161, 190, 201, 232, 239, 250, 273, 304, 314, 314, 333, 368, 423], "ζ = 1/2": [87, 88, 93, 110, 146, 154, 193, 202, 228, 240, 251, 275, 306, 314, 314, 330, 367, 423]}, "(0, 0, ζ)": {"ζ = 0": [0, 0, 0, 117, 142, 176, 176, 199, 225, 241, 262, 277, 292, 310, 310, 340, 372, 422], "ζ = 1/8*": [16, 24, 31, 116, 138, 173, 176, 201, 223, 240, 258, 273, 304, 310, 320, 341, 371, 422], "ζ = 1/4*": [31, 48, 60, 114, 129, 164, 177, 206, 219, 240, 252, 279, 309, 311, 335, 353, 370, 422], "ζ = 3/8*": [42, 69, 82, 111, 121, 151, 177, 209, 215, 240, 250, 286, 310, 313, 336, 366, 374, 422], "ζ = 1/2": [46, 80, 96, 96, 133, 136, 177, 211, 214, 241, 250, 289, 309, 315, 336, 366, 382, 422]}}, "density_of_states": {"bin_width_cm-1": 25, "percent_of_modes": [0, 1, 4, 6, 7, 5, 8, 8, 8, 11, 7, 6, 11, 5, 5, 3, 1, 4]}, "mean_frequency_cm-1": 231, "mean_frequency_by_element_cm-1": {"Mn": 176, "P": 262, "F": 254}, "debye_temperature_of_the_mean_frequency_K": 442, "widest_gap_cm-1": 33, "branch_groups": [{"branches": 17, "range_cm-1": [0, 389], "kinetic_energy_percent": {"Mn": 35, "F": 35, "P": 30}}, {"branches": 1, "range_cm-1": [422, 439], "kinetic_energy_percent": {"P": 98}}], "zero_point_energy_meV_per_atom": 42.9, "vibrational_free_energy_meV_per_atom": {"50 K": 43, "100 K": 40, "200 K": 27, "298 K": 3, "600 K": -109, "1000 K": -316}, "vibrational_entropy_J_per_K_mol_atoms": {"50 K": 2.1, "100 K": 7.5, "200 K": 18.5, "298 K": 26.8, "600 K": 43.2, "1000 K": 55.7}, "isochoric_heat_capacity_J_per_K_mol_atoms": {"50 K": 4.4, "100 K": 11.7, "200 K": 19.5, "298 K": 22.2, "600 K": 24.2, "1000 K": 24.7}, "isochoric_specific_heat_at_298_K_J_per_g_K": 0.635, "mean_on_site_force_constant_N_per_m": {"Mn": 124, "P": 145, "F": 81}, "rms_displacement_along_one_axis_at_298_K_Å": {"Mn": 0.109, "P": 0.105, "F": 0.121}, "rms_displacement_along_one_axis_at_0_K_Å": {"Mn": 0.048, "P": 0.053, "F": 0.066}, "rms_displacement_by_axis_at_298_K_Å": {"Mn": {"a": 0.097, "b": 0.117, "c": 0.112}, "P": {"a": 0.1, "b": 0.1, "c": 0.115}, "F": {"a": 0.101, "b": 0.137, "c": 0.121}}}, "structure": {"cell": {"a": 3.79, "b": 4.452, "c": 6.075, "alpha": 101.01, "beta": 99.12, "gamma": 103.18}, "sites": [["Mn", "2i", 0.1751, 0.4382, 0.257], ["P", "2i", 0.2696, 0.9274, 0.0821], ["F", "2i", 0.2434, 0.3949, 0.6047]], "relaxed_in": "r²SCAN", "starting_structure": "a calculated one from the Alexandria database"}, "ground_state": {"method": "r²SCAN", "program": "dft", "energy_above_hull_meV_per_atom": 202, "magnetic_order": "antiferromagnetic"}, "notes_on_the_results": {"notes": ["With so small a gap the electrons are smeared by 0.15 eV, as a metal's are, which can put some of them across it.", "The band gap in r²SCAN is too small for Born charges, so the LO–TO splitting is left out near Γ, and the top of each band of modes may be too low. So may the highest frequency, and any gap between the bands may be too wide or not be real.", "The zone's boundary is listed only where a wave doubles the cell. The softest mode there has 44% of its kinetic energy on Mn, 35% on P and 21% on F.", "The forces are those of its calculated antiferromagnetic order at 0 K.", "The remaining notes are on the crystal's structure and ground state.", "Without a U, the gap in r²SCAN of a compound with moments on an open d shell can be several times too narrow."]}, "run_times": {"this_property": ["r²SCAN single point, 92 runs (spin-polarised): from 17 s (6 atoms, 960 k-points) to 4.1 min (12 atoms, 1,260 k-points) on 16 vCPUs, summing to 1.7 h.", "phonopy, phonon spectrum and thermal properties from given force constants (6 atoms): 2 s on 4 vCPUs (Intel Xeon).", "phonopy, phonon density of states from given force constants (6 atoms): 1 s on 4 vCPUs (Intel Xeon).", "phonopy, phonon dispersion from given force constants (6 atoms): 1 s on 4 vCPUs (Intel Xeon).", "Together these used 27 vCPU-hours."]}}